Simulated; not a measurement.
{"formula": "Ba2YTaO6", "space_group": "I4/m", "property": "point defect", "of": {"defect": "Tm on Y's site"}, "method": {"name": "HSE06 supercell at one k-point, with the atoms held where r²SCAN left them after a search in PBEsol, and corrected for its size, with the 4f electrons of Tm held in the core, as many as Tm³⁺ has", "program": "VASP 6.6.1, with our DFT code for the band gap and the permittivities, and pydefect 0.10.1 for the correction", "known_error": "This sort of defect wasn't checked systematically, but donors' levels deeper than 0.1 eV were 0.3 eV from measured ones on average, and anion vacancies' 0.5 eV; any level at which the 4f shell of Tm gains or loses an electron is missing, and so is any charge that needs one."}, "notes": ["Charges from +4 to −2 were calculated, in a supercell of 60 atoms whose images lie 10.3 Å apart. There, at one mean-value k-point, away from Γ, VASP relaxed 21 defect structures with PBEsol, and then, with r²SCAN, the best at each charge that the defect held. A relaxation stops, often at its first step in the second functional, once it is predicted to gain under 4 meV more in the first or 8 meV in the second, and that gain is counted. One that runs out of steps may have up to 50 meV left. The size correction (after Kumagai and Oba) uses a static permittivity of 34 to 36 by axis.", "The 4f electrons of Tm are held in the core, so any band edge, level or trapping that they would bring is left out.", "An electron that might trap itself beside it wasn't sought. This Tm has no valence electron left to give once the defect's charge is 0, so at +2 the further holes are on the host's atoms. Only the nearest neighbours are listed, so longer bonds may be left out.", "In such a compound of Ta, HSE06's gap may be too wide as well as too narrow, and the levels' depths err with it.", "The remaining notes are on the crystal's structure and ground state.", "In a wide-gap oxide of Ti, V, Nb, Ta, Mo or W, the gap in r²SCAN is typically 0 to 15% below the measured edge of absorption, by our tests."], "caution": "Some of these results are doubtful; see the notes after them.", "values": {"host_band_gap_eV": 5.06, "stable_charges": null, "transition_levels": [{"charges": "+2/0", "above_valence_band_eV": null, "below_conduction_band_eV": null}]}, "structure": {"cell": {"a": 5.965, "c": 8.48}, "sites": [["Ba", "4d", 0, 0.5, 0.25], ["Y", "2a", 0, 0, 0], ["Ta", "2b", 0, 0, 0.5], ["O", "4e", 0, 0, 0.2645], ["O", "8h", 0.2394, 0.29, 0]], "relaxed_in": "r²SCAN", "starting_structure": "a calculated one from the Materials Project"}, "ground_state": {"method": "r²SCAN", "program": "our DFT code", "energy_above_hull_meV_per_atom": 0, "magnetic_order": "none"}, "notes_on_the_results": {"notes": ["VASP then ran HSE06 on three of the defect's structures and on the perfect cell, with the atoms held. Those are the states that were stable in r²SCAN or might become so, and the hybrid hasn't tested any other charge. The valence-band top is the perfect cell's highest level, moved by r²SCAN's step from its k-point to the true top, and the gap of 5.1 eV is HSE06's by our DFT code. These values leave out spin–orbit coupling, which narrows the ground state's gap by 0.07 eV.", "The study in r²SCAN has these doubts. A hole traps itself beside it by 0.53 eV, and in the perfect crystal by 0.49 eV, so the defect hardly binds it, and the energy and levels at a charge of +1 aren't counted. Whether a charge more positive than 0 is stable isn't known, since that turns on an energy that this method can't give. The hybrid ran only on its structures, so a level beside a charge of +1 isn't settled here either.", "As the Fermi level rises through the gap, the defect's charge seems to go from +2 to 0. (+2/0) isn't settled, and came out 0.55 eV above the valence-band top and 4.51 eV below the conduction-band bottom. It takes more than one electron at once (negative U), and there the charge +1 lies 0.24 eV higher. No negative state was found to be stable in the gap.", "Counting from the valence-band top, the study from r²SCAN's energies, in the same gap, has (+2/+1) at 0.34 eV; (+1/0) at 0.53 eV. That study's energy at a charge of +1 isn't plain r²SCAN's, whose self-interaction tends to spread a carrier. The trapped hole's energy is taken from its orbital, as calculated in the same structure without that carrier. Not all of that study's levels are settled.", "At a charge of 0, it has 6 O at 2.22 Å, where Y had 6 O at 2.24 Å. At a charge of +2, it has 6 O at 2.09 to 2.27 Å, where Y had 6 O at 2.24 Å, and one O atom has moved 1.6 Å off its site, and two O have formed a bond of 1.51 Å.", "At a charge of +2, HSE06 leaves a force of 0.9 eV/Å, net of any in the perfect cell, on an atom, so that state might gain up to some tenths of an eV by relaxing. With self-interaction taken out, the study in r²SCAN traps a hole 0.53 eV from the valence-band top, at a charge of +1. Methods can differ by half an eV or more on such a carrier, even on one structure."]}, "run_times": {"this_property": ["Our DFT code, HSE06 single point with band energies (10 atoms, 4×4×4 k-mesh, bands at 2 k-points): 33 s on 16 vCPUs (Intel Xeon).", "Our DFT code, r²SCAN single point with band energies (10 atoms, 5×5×5 k-mesh, bands at 4 k-points): 14 s on 4 vCPUs (Intel Xeon).", "Our DFT code, r²SCAN DFPT Γ-point phonons, permittivity and Born charges with their ground state (10 atoms, 4×4×4 k-mesh, further k-points of its own for the field's response): 20 s on 16 vCPUs (AMD EPYC).", "pydefect, finite-size charge corrections, 24 runs: 2 to 4 s each on 4 vCPUs (AMD EPYC), summing to 62 s.", "Its runs, timed or not, include those on the perfect crystal, and the semilocal search for the defect's structures."]}}